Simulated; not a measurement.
{"formula": "CoRhSb2", "space_group": "P-3m1", "property": "magnetocrystalline anisotropy and orbital moments", "method": {"name": "r²SCAN with spin–orbit coupling, in the projected form, by second variation, summed by tetrahedra", "program": "dft", "known_error": "On 20 ferromagnetic metals in our tests, given their measured structures and orders, it had the measured easy direction for 16 and the anisotropy constant within a factor of two for 10, but another order can reverse its sign. r²SCAN has no unique form for spins that can tilt. On 60 random magnets with small cells, in the DFT code but with smearing, older PAW data and coarser k-meshes, the spin–orbit part in its multicollinear form, which we trust less, differed from the projected form's by a median of 21%, and had the other sign for 6. In the projected form, second variation came within 10% of self-consistent runs for 56 of the 58 of those that had both."}, "notes": ["The anisotropy is for 0 K, and includes the dipolar energy. We haven't tested the orbital moments against measurements.", "The remaining notes are on the crystal's structure and ground state.", "r²SCAN puts the magnetic metals Cr, Fe and Co too low in energy beside many of their compounds, so one that has been made can seem unstable, most of all where that element is among its competing phases."], "caution": "The crystal's structure or ground state is in some doubt; see the notes after the results.", "values": {"anisotropy_constant_MJ_per_m3": 0.23, "anisotropy_energy_meV_per_magnetic_atom": 0.1, "easy_axis": "[−0.46 −0.91 1]", "hard_axis": "[0.50 1 0.36]", "direction_is_clear_of_the_k_point_error": true, "orbital_moments_μB": {"spins along [−0.46 −0.91 1]": {"Co": 0.043, "Rh": 0.005}, "spins along a": {"Co": 0.055, "Rh": 0.011}}}, "structure": {"cell": {"a": 3.915, "c": 5.392}, "sites": [["Co", "1a", 0, 0, 0], ["Rh", "1b", 0, 0, 0.5], ["Sb", "2d", "1/3", "2/3", 0.2333]], "relaxed_in": "r²SCAN", "starting_structure": "a calculated one from the Open Quantum Materials Database"}, "ground_state": {"method": "r²SCAN", "program": "dft", "energy_above_hull_meV_per_atom": 113, "magnetic_order": "antiferromagnetic"}, "notes_on_the_results": {"notes": ["In the calculated order, spins are opposed in 2/3 of the Co–Co pairs at 3.92 Å and in none at 5.39 Å. The real crystal's pattern can be another.", "Spin–orbit coupling is added to the collinear state by second variation. In r²SCAN the spin moments within atomic spheres are Co ±0.61, Rh ±0.05 μB.", "The easiest direction is [−0.46 −0.91 1]. Spins along a cost 0.104 meV per magnetic atom more, and along [0.50 1 0.36], the hardest, 0.265. The barrier between the first two is K = 0.233 MJ/m³, to within about 0.018 from the k-points and how they are summed. The order has less symmetry than the crystal, and this is for the domain whose spins are reversed by the shortest step along [110] and kept by that along a.", "In meV per magnetic atom, the energy along a less that along [−0.46 −0.91 1] is made of +0.097 from spin–orbit coupling in second variation with smearing, +0.008 from removing the smearing and −0.001 from the dipolar fields between the atoms (without a sample's shape). Half the change in each element's spin–orbit energy is Co −0.022, Rh +0.017, Sb +0.095. That splits what two elements cause together equally between them, and would add up to the first part if second order were exact.", "Orbital moments are means over a site's atoms, projected on orthogonalised (Löwdin) atomic orbitals, in second variation, and positive where parallel to the atom's spin.", "The dipolar part is summed over the spin density of the run without spin–orbit coupling. It leaves out each atom's field on itself, taking an atom to be all the points that lie nearest to it. With touching spheres as the atoms, it would be +0.000 meV per magnetic atom, in place of −0.001.", "In its projected form, r²SCAN sees the spin density only along the direction that is being tested, so a tilt of the spins away from that direction has no exchange field.", "The finest k-mesh has 2,400 points. The directions' energies are summed on it by tetrahedra, which have no smearing but converge more slowly with the k-mesh. The density, the spin and orbital moments and the elements' shares have a Gaussian smearing of 0.1 eV. The PAW data and the cutoff, of 561 eV, are the defaults of the DFT code.", "The remaining notes are on the crystal's structure and ground state.", "Only some starts reach its moments, and DFT often gives such a metal moments that the real one lacks, so this one's may not be real."]}, "run_times": {"this_property": ["r²SCAN single point (8 atoms, 300 k-points, spin-polarised): 31 s on 8 vCPUs (Intel Xeon).", "NumPy and SciPy, dipolar sum over the spin density: 3 s on 8 vCPUs (Intel Xeon).", "r²SCAN single point with force-theorem magnetic anisotropy, continued from the converged state (8 atoms, 300 k-points, 2,400-point k-mesh for the non-self-consistent bands, spin-polarised): 5.2 min on 8 vCPUs (Intel Xeon).", "Together these used 46 vCPU-minutes."]}}